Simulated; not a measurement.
{"material": "amorphous SiO₂/largely crystalline HfO₂ with an oxide layer of 50% Al and 50% Dy, at 3.6×10¹⁴ cations/cm²", "family": "thinner and thicker dipole layers between amorphous silica and largely crystalline hafnia", "design": {"dopant": "Al", "codopant": "Dy", "share": 50, "cations": 4}, "added_cations_1e14_per_cm2": {"Al": 1.81, "Dy": 1.81}, "method": "Learned potentials made this structure. NEP89 quenched the two films, and PET-MAD relaxed them, and then, with every mass set to 25 u, melted the middle of the stack at 5000 K, held it at 3200 K for 4.5 ps, cooled it to 1400 K in 9 ps and then to 100 K, and relaxed it. r²SCAN in our DFT code at 500 eV (PAW, Γ point, dipole correction) then relaxed it for up to 12 steps, towards 0.12 eV/Å. Atoms tagged 0 stayed where the potentials put them, and those tagged 2 moved as one body. The undoped stacks' and crystalline oxides' values were calculated beforehand in our DFT code, with the same PAW files. A threshold shift is the vacuum step of a blank, which is the same stack with a layer of HfO₂, less this stack's. The learned potential is poor for open 4f shells, so it melted Y in place of Dy, and only the DFT relaxation tells the two apart. There Dy is trivalent, with its 4f electrons held in the core, so their levels are left out of the gap. The blank's layer has as many cations as this one. What HSE06 adds to the blank is taken from a blank with eight. No cell was tested for whether bonds still join the silica to the hafnia.", "check_against_measurements": "At this dose the method failed its check. With La, Al and Y, mean shifts from the blank were 0.165 V off, where predicting no shift gives 0.166, though the three came out in the measured order. From the stack with no layer, which wasn't the check's zero, they were 0.05 V off. The measured values were interpolated or scaled from other doses, and the other elements and quantities are unchecked at this one. Measured with Al alone, in other stacks: +40 mV for each 10¹⁴/cm² (Suarez-Segovia et al., IEEE Electron Device Letters), and +0.12 V for 0.56 nm of its oxide (Zheng et al., IEEE Transactions on Electron Devices, 2022). Measured with Dy alone, in other stacks: about −0.25 V from a 1 nm cap, of which an unknown share reached the interface (Van Elshocht et al., Journal of Vacuum Science and Technology B 27, 209, 2009).", "limits": "There is no silicon channel, gate metal or fixed charge, and the layer was put at the interface by hand. The potentials have no explicit long-range electrostatics. PET-MAD's energies favour large dipoles more than r²SCAN's do, so it probably exaggerates differences between layers. The slab's free faces can set its gap. The melt's height is fixed by an assumed volume for each oxide, which the added thickness mostly repeats.", "note": "This is one small glass. Its step scatters from glass to glass by 0.6 to 1.2 V, depending on the layer, so only the mean of many is a prediction. A state's shares are as our DFT code divides it among the atoms, and another division would give other shares.", "caution": "Some of these results are doubtful; see the notes after them.", "zero_of_the_shifts": "The blank only adds HfO₂ to HfO₂, which should shift nothing, yet its vacuum step lies 0.21 ± 0.05 V from that of the stack with no layer, for an unknown cause. So the zero of these shifts is unsure by about that much, and those from the blank were mostly more negative than the measured ones. This layer's mean shift is negative from the blank and positive from the stack with no layer, so the calculation doesn't show which way it moves a threshold.", "threshold_shift_of_all_cells_V": {"mean": -0.112, "standard_error": 0.088, "cells": 124, "mean_from_the_stack_with_no_layer": 0.103}, "r2SCAN": {"vacuum_step_hafnia_less_silica_eV": -2.145, "slab_gap_eV": 3.702, "highest_filled_state_shares": {"Si": 0.02, "O": 0.95, "Hf": 0.02, "Al": 0.0, "Dy": 0.01}, "lowest_empty_state_shares": {"Si": 0.0, "O": 0.4, "Hf": 0.6, "Al": 0.0, "Dy": 0.0}, "threshold_shift_V": 1.457, "largest_force_left_eV_per_angstrom": 0.058, "dopants": {"Al": {"effective_coordination_number": 3.42, "oxygen_bond_angstrom": 1.751, "share_of_its_oxygens_on_Si": 0.29, "share_of_its_oxygens_on_Hf": 0.71}, "Dy": {"effective_coordination_number": 4.65, "oxygen_bond_angstrom": 2.184, "share_of_its_oxygens_on_Si": 0.3, "share_of_its_oxygens_on_Hf": 0.7}}, "Si_O_Si_bridges": 45, "oxygens_on_one_Si": 6, "O_O_bonds": 0}, "structure_from_the_learned_potentials": {"cell_angstrom": [10.5, 10.5, 28.0], "elements": "Si O O O O O O O O O Si O Si O O Si Si Si O O O O Si O O O O O Si O O Si O O O Si Si O O O O O O O O Si O Si O O Si Si Si O Si Si Si Si O O Si O O Si O O O Si O O Si O O O Hf Hf Hf O O Hf Hf O O O O Hf O O O Hf O O Hf O O O Hf O O Hf Hf Hf O Hf O O O O Hf O Hf O O O Hf Hf O O O O Hf O Hf O Hf O O O O Hf O O O O O O O Hf O O O O Hf Hf Al Al O Dy Dy O O O O O", "tags": "1011111110001011000010010010010011111100010010001011111110001100110001112112111111112222111212121212212112212222211121222121221212221121112112221111111111", "positions_angstrom": [[6.811, 4.111, 11.582], [1.604, 3.578, 8.772], [9.048, 1.844, 9.4], [0.236, 2.872, 11.016], [7.614, 5.502, 12.013], [8.079, 10.082, 10.302], [6.523, 0.904, 12.314], [1.457, 5.22, 10.623], [5.553, 9.503, 10.743], [5.848, 6.997, 9.135], [1.526, 3.075, 7.239], [8.261, 9.441, 5.508], [9.224, 3.012, 10.459], [1.726, 1.472, 7.174], [10.098, 6.457, 11.898], [1.111, 6.66, 11.172], [8.939, 3.014, 6.154], [4.393, 4.19, 7.181], [9.164, 0.213, 7.631], [5.529, 4.785, 6.123], [3.835, 0.959, 10.439], [5.599, 0.946, 6.337], [9.341, 0.075, 6.014], [10.263, 9.461, 15.11], [7.541, 5.536, 7.693], [2.897, 3.779, 6.576], [4.077, 1.627, 13.006], [0.413, 10.182, 5.752], [8.28, 0.438, 8.952], [2.156, 6.983, 12.365], [4.138, 5.215, 8.414], [7.196, 8.347, 6.14], [2.743, 3.05, 11.206], [7.43, 8.944, 12.525], [0.429, 8.898, 12.554], [0.498, 10.378, 11.932], [1.474, 9.108, 9.566], [5.805, 3.512, 12.655], [1.435, 9.415, 7.992], [3.192, 10.084, 6.104], [8.231, 4.339, 5.451], [7.969, 2.979, 11.466], [5.116, 2.912, 7.877], [6.744, 0.899, 8.667], [8.382, 6.986, 9.895], [7.1, 5.345, 6.133], [7.702, 2.66, 7.178], [7.386, 6.855, 8.636], [2.991, 9.043, 10.136], [7.171, 6.848, 5.453], [1.511, 3.651, 10.38], [4.996, 5.678, 9.741], [3.106, 1.568, 11.747], [6.093, 4.525, 10.174], [4.279, 10.007, 9.919], [8.824, 5.895, 10.986], [6.915, 10.028, 11.499], [1.708, 10.411, 6.735], [7.702, 8.119, 7.67], [9.097, 1.572, 5.363], [5.647, 1.958, 13.229], [2.9, 4.912, 13.645], [4.488, 10.1, 8.333], [6.295, 1.896, 7.475], [0.913, 7.629, 9.908], [0.538, 10.218, 10.302], [5.653, 8.899, 6.158], [4.717, 10.113, 6.724], [10.487, 3.394, 6.665], [5.89, 2.022, 14.79], [3.542, 6.064, 12.658], [4.098, 5.874, 11.079], [4.751, 5.966, 22.637], [1.145, 5.907, 18.829], [10.353, 7.578, 13.958], [6.19, 9.469, 21.111], [10.38, 2.6, 17.019], [1.307, 4.099, 16.618], [8.936, 5.952, 18.736], [7.749, 0.708, 18.6], [2.54, 7.565, 18.572], [3.748, 5.846, 18.931], [9.311, 7.694, 16.978], [6.461, 6.017, 19.029], [2.31, 5.968, 22.586], [0.94, 2.468, 21.105], [10.002, 9.468, 22.637], [5.075, 0.719, 20.819], [0.774, 6.141, 15.12], [5.156, 6.061, 17.437], [8.612, 7.099, 14.323], [10.324, 7.718, 20.823], [5.459, 9.412, 16.893], [5.076, 7.717, 20.824], [1.539, 9.461, 18.915], [10.326, 4.219, 20.821], [0.131, 9.337, 17.164], [2.31, 2.468, 22.579], [5.544, 9.249, 15.038], [8.856, 4.216, 22.214], [6.193, 2.468, 21.116], [7.769, 4.212, 18.45], [10.002, 5.967, 22.637], [7.87, 7.705, 18.481], [3.638, 2.653, 18.174], [5.075, 4.216, 20.823], [2.351, 0.715, 20.623], [6.494, 2.441, 18.963], [0.941, 5.968, 21.111], [2.31, 9.471, 22.584], [3.603, 4.215, 22.211], [7.56, 2.47, 22.593], [7.603, 4.213, 20.63], [9.11, 9.671, 18.458], [2.547, 4.265, 18.383], [10.348, 5.996, 17.155], [7.603, 0.723, 20.63], [1.182, 2.612, 18.908], [7.602, 7.717, 20.629], [4.75, 9.467, 22.634], [3.604, 0.716, 22.209], [6.287, 4.367, 17.067], [6.19, 5.966, 21.113], [6.764, 0.543, 16.935], [3.604, 7.716, 22.212], [7.56, 9.471, 22.584], [6.508, 9.382, 18.962], [2.353, 4.219, 20.625], [1.003, 0.756, 17.084], [8.855, 7.717, 22.213], [10.004, 2.466, 22.634], [10.324, 0.717, 20.819], [1.311, 7.726, 17.031], [3.522, 5.154, 16.503], [4.751, 2.465, 22.637], [6.578, 7.508, 16.909], [4.115, 7.93, 17.476], [2.477, 0.92, 18.466], [7.56, 5.969, 22.586], [9.813, 0.692, 12.685], [9.215, 4.323, 16.891], [2.353, 7.717, 20.629], [0.94, 9.468, 21.109], [8.856, 0.717, 22.214], [9.736, 0.471, 14.368], [2.242, 5.09, 15.244], [9.215, 4.617, 10.049], [6.55, 7.709, 13.961], [5.398, 2.282, 16.804], [4.001, 0.248, 17.4], [4.715, 6.763, 13.456], [8.964, 2.335, 18.414], [1.869, 0.68, 12.276], [9.571, 1.732, 15.477]]}, "structure_after_r2SCAN": {"cell_angstrom": [10.5, 10.5, 28.0], "elements": "Si O O O O O O O O O Si O Si O O Si Si Si O O O O Si O O O O O Si O O Si O O O Si Si O O O O O O O O Si O Si O O Si Si Si O Si Si Si Si O O Si O O Si O O O Si O O Si O O O Hf Hf Hf O O Hf Hf O O O O Hf O O O Hf O O Hf O O O Hf O O Hf Hf Hf O Hf O O O O Hf O Hf O O O Hf Hf O O O O Hf O Hf O Hf O O O O Hf O O O O O O O Hf O O O O Hf Hf Al Al O Dy Dy O O O O O", "tags": "1011111110001011000010010010010011111100010010001011111110001100110001112112111111112222111212121212212112212222211121222121221212221121112112221111111111", "positions_angstrom": [[6.865, 4.107, 11.529], [1.604, 3.578, 8.772], [9.063, 1.834, 9.413], [0.292, 2.856, 11.027], [7.66, 5.502, 11.993], [8.134, 10.02, 10.248], [6.57, 0.857, 12.171], [1.565, 5.179, 10.643], [5.619, 9.392, 10.696], [5.848, 6.997, 9.135], [1.526, 3.075, 7.239], [8.261, 9.441, 5.508], [9.287, 3.001, 10.458], [1.726, 1.472, 7.174], [10.175, 6.419, 11.856], [1.189, 6.623, 11.145], [8.939, 3.014, 6.154], [4.393, 4.19, 7.181], [9.164, 0.213, 7.631], [5.529, 4.785, 6.123], [3.925, 0.877, 10.491], [5.599, 0.946, 6.337], [9.341, 0.075, 6.014], [10.541, 9.451, 15.032], [7.541, 5.536, 7.693], [2.897, 3.779, 6.576], [4.161, 1.581, 13.03], [0.413, 10.182, 5.752], [8.28, 0.438, 8.952], [2.218, 6.941, 12.369], [4.138, 5.215, 8.414], [7.196, 8.347, 6.14], [2.814, 2.984, 11.176], [7.554, 8.884, 12.439], [0.535, 8.868, 12.469], [0.576, 10.362, 11.891], [1.527, 9.077, 9.55], [5.82, 3.467, 12.536], [1.435, 9.415, 7.992], [3.192, 10.084, 6.104], [8.231, 4.339, 5.451], [8.043, 2.994, 11.479], [5.116, 2.912, 7.877], [6.744, 0.899, 8.667], [8.401, 6.968, 9.883], [7.1, 5.345, 6.133], [7.702, 2.66, 7.178], [7.386, 6.855, 8.636], [3.042, 8.978, 10.122], [7.171, 6.848, 5.453], [1.578, 3.613, 10.38], [5.035, 5.664, 9.703], [3.184, 1.522, 11.764], [6.161, 4.532, 10.119], [4.334, 9.937, 9.916], [8.883, 5.885, 10.961], [6.974, 9.951, 11.43], [1.708, 10.411, 6.735], [7.702, 8.119, 7.67], [9.097, 1.572, 5.363], [5.75, 1.912, 13.118], [3.126, 4.838, 13.539], [4.488, 10.1, 8.333], [6.295, 1.896, 7.475], [0.972, 7.591, 9.885], [0.631, 10.228, 10.272], [5.653, 8.899, 6.158], [4.717, 10.113, 6.724], [10.487, 3.394, 6.665], [6.168, 1.991, 14.64], [3.662, 6.066, 12.603], [4.153, 5.87, 11.035], [5.266, 5.964, 22.473], [1.626, 5.901, 18.685], [10.602, 7.533, 13.894], [6.704, 9.467, 20.946], [10.835, 2.571, 16.897], [1.759, 4.06, 16.49], [9.391, 5.942, 18.598], [8.227, 0.7, 18.428], [3.01, 7.559, 18.405], [4.238, 5.835, 18.794], [9.792, 7.686, 16.868], [6.936, 6.023, 18.862], [2.824, 5.966, 22.422], [1.454, 2.466, 20.941], [10.516, 9.466, 22.473], [5.59, 0.717, 20.655], [1.092, 6.106, 15.04], [5.616, 6.066, 17.288], [8.871, 7.052, 14.28], [10.838, 7.716, 20.658], [5.918, 9.424, 16.717], [5.591, 7.715, 20.66], [2.032, 9.461, 18.76], [10.84, 4.217, 20.657], [0.604, 9.34, 17.013], [2.824, 2.466, 22.414], [5.884, 9.206, 14.879], [9.37, 4.215, 22.05], [6.707, 2.466, 20.951], [8.233, 4.203, 18.284], [10.516, 5.966, 22.473], [8.33, 7.704, 18.312], [4.104, 2.657, 18.027], [5.59, 4.215, 20.659], [2.866, 0.714, 20.459], [6.976, 2.433, 18.798], [1.455, 5.967, 20.947], [2.824, 9.47, 22.42], [4.118, 4.214, 22.047], [8.075, 2.469, 22.429], [8.118, 4.212, 20.466], [9.597, 9.688, 18.302], [3.023, 4.268, 18.237], [10.796, 5.979, 17.044], [8.118, 0.721, 20.466], [1.662, 2.602, 18.76], [8.117, 7.716, 20.465], [5.265, 9.465, 22.47], [4.118, 0.714, 22.044], [6.731, 4.361, 16.917], [6.704, 5.965, 20.949], [7.235, 0.541, 16.757], [4.119, 7.714, 22.048], [8.074, 9.469, 22.42], [7.003, 9.39, 18.804], [2.868, 4.218, 20.46], [1.489, 0.75, 16.913], [9.369, 7.715, 22.049], [10.518, 2.464, 22.47], [10.838, 0.715, 20.655], [1.791, 7.734, 16.864], [3.911, 5.227, 16.376], [5.265, 2.463, 22.473], [7.036, 7.509, 16.742], [4.612, 7.953, 17.391], [2.951, 0.917, 18.3], [8.075, 5.967, 22.422], [9.865, 0.645, 12.64], [9.672, 4.301, 16.766], [2.867, 7.716, 20.464], [1.455, 9.466, 20.945], [9.37, 0.715, 22.049], [9.934, 0.435, 14.32], [2.587, 5.083, 15.156], [9.273, 4.603, 10.035], [6.782, 7.582, 13.836], [5.844, 2.273, 16.678], [4.48, 0.271, 17.241], [4.821, 6.802, 13.389], [9.45, 2.327, 18.307], [1.927, 0.668, 12.307], [9.903, 1.683, 15.448]]}, "notes_on_the_results": {"known_limit": "Where our DFT code holds a lanthanide's 4f shell in the core, it uses pslibrary's PAW files with an added f projector. That projector was set by agreement with VASP, so a repeat in VASP isn't wholly independent. "}, "run_times": ["melt and quench of 2 cells with the learned potential PET-MAD, 64 runs (154 atoms): 1,965 to 4,939 s each on 4 vCPUs (AMD EPYC, Intel Xeon).", "r²SCAN relaxation in our DFT code, 126 runs (154 atoms): 100 to 594 s each on 16 vCPUs (AMD EPYC, Intel Xeon).", "HSE06 single point in our DFT code, 4 runs (154 atoms): 413 to 609 s each on 16 vCPUs (AMD EPYC)."]}